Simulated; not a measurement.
{"formula": "K8Bi2Te", "space_group": "Immm", "property": "relaxed structure and formation energy", "method": {"name": "r²SCAN+rVV10", "program": "our DFT code"}, "notes": ["A learned potential took the relaxation's first steps, and DFT finished it. No distortion of lower symmetry was looked for, except any that an order of spins or orbitals brings, so the crystal may be unstable against one.", "The values with spin–orbit coupling rest on a further run, with no atom moved. All the others leave it out. In our tests on six compounds, our DFT code and VASP differed by 0.01 eV per atom on average in the coupling's effect on the formation energy.", "The hull is built from a list of measured and predicted phases of these elements, in the same method. Most of those were relaxed by a learned potential and then loosely by DFT, which in a few left the potential's cell as it was.", "Without spin–orbit coupling, which lowers free atoms of Tl, Pb, Bi and Po, the cohesive energy is too high.", "A label such as K1 counts that element's sites, in the structure's order.", "The formation energy is relative to bcc K, rhombohedral Bi and trigonal Te.", "Our list of phases has no other structure of this formula, so none was compared.", "Its two gaps alone don't show whether spin–orbit coupling has inverted the bands.", "Without spin–orbit coupling, the gap in r²SCAN+rVV10 of a compound of Pb, Bi or Po can be far wider than the real one, as it is in PbTe and Bi₂Te₃.", "With spin–orbit coupling a gap in r²SCAN+rVV10 is usually too narrow, unless the bands are inverted, so it needn't be nearer the real one than the gap without."], "caution": "Some of these results are doubtful; see the notes after them.", "structure": {"cell": {"a": 5.971, "b": 8.34, "c": 17.954}, "sites": [["K", "4g", 0, 0.2749, 0], ["K", "4i", 0, 0, 0.1842], ["K", "8l", 0, 0.2363, 0.3488], ["Bi", "4j", 0.5, 0, 0.3208], ["Te", "2b", 0, 0.5, 0.5]], "relaxed_in": "r²SCAN+rVV10", "before_relaxation": {"source": "a calculated one from the Alexandria database", "space_group": "Immm", "cell": {"a": 6.077, "b": 8.452, "c": 18.374}, "sites": [["K", "4g", 0, 0.273, 0], ["K", "4i", 0, 0, 0.187], ["K", "8l", 0, 0.2372, 0.351], ["Bi", "4j", 0.5, 0, 0.3211], ["Te", "2b", 0, 0.5, 0.5]]}}, "values": {"formation_energy_eV_per_atom": -0.69, "energy_above_hull_meV_per_atom": 7, "cohesive_energy_eV_per_atom": 2.05, "band_gap_eV": 0.66, "gap_is_direct": false, "least_direct_gap_eV": 0.68, "density_g_per_cm3": 3.19, "volume_Å3_per_atom": 40.64, "magnetic_order": "none", "formation_energy_with_spin_orbit_eV_per_atom": -0.68, "band_gap_with_spin_orbit_eV": 0.32, "least_direct_gap_with_spin_orbit_eV": 0.39, "dimensions_of_bonding": 3, "is_polar": false, "nearest_neighbours_Å": {"K–Te": 3.49, "K–K": 3.55, "K–Bi": 3.61}, "neighbours": {"K1": "2 Bi at 3.72 Å, 7 K (1 at 3.75, 2 at 4.02 and 4 at 4.04 Å) and 2 Te at 3.76 Å", "K2": "8 K (2 at 3.55, 4 at 3.75 and 2 at 4.02 Å) and 4 Bi (2 at 3.86 and 2 at 4.17 Å)", "K3": "1 Te at 3.49 Å, 6 K at 3.55 to 4.04 Å and 3 Bi (2 at 3.61 and 1 at 3.76 Å)", "Bi": "12 K at 3.61 to 4.17 Å [anticuboctahedron]", "Te": "8 K (4 at 3.49 and 4 at 3.76 Å) [TeK₈ cube]"}, "lowest_mixture_of_other_formulas": [{"formula": "K3Bi", "space_group": "P6_3/mmc", "share_of_atoms": 0.727, "formation_energy_eV_per_atom": -0.507, "structure_is_from": "the Materials Project"}, {"formula": "K2Te", "space_group": "Fm-3m", "share_of_atoms": 0.273, "formation_energy_eV_per_atom": -1.205, "structure_is_from": "the Materials Project"}], "energy_above_that_mixture_meV_per_atom": 7}, "notes_on_the_results": {"notes": ["With a gap as narrow as this crystal's, r²SCAN+rVV10 can put the wrong valley lowest, as it does in Ge.", "The relaxed crystal is itself among the listed phases, one from Alexandria.", "No moments survive from a start with parallel spins.", "The band gap is indirect, from the zone-boundary point k = (0, 0, 1) to Γ. The least direct gap lies at Γ. Here k is in the reciprocal axes of the conventional cell."], "on_the_method": {"known_error": "On compounds with a large volume per atom in our tests, it missed measured formation enthalpies by 0.06 eV per atom and volumes by 1.7% on average. Its competing phases and elements may have used any of our builds. Put on one zero, their energies agreed within 0.13 meV per atom in nine of ten, but about one magnetic run in fifty ended in another state."}}, "run_times": {"relaxation_and_ground_state": ["The learned potential PET-MAD, first guess at the structure, which DFT may not use (11 atoms): 12 s on 4 vCPUs (AMD EPYC).", "Our DFT code, r²SCAN+rVV10 single point, 2 runs (11 atoms, 24 k-points): 11 s and 25 s (spin-polarised) on 4 vCPUs (Intel Xeon).", "Our DFT code, r²SCAN+rVV10 relaxation, 2 runs (11 atoms): 9 s (48 k-points, 6 steps) and 11 s (120 k-points, 2 steps) on 16 vCPUs.", "Our DFT code, r²SCAN+rVV10 single point with band energies (11 atoms, 48 k-points, bands at 78 k-points): 13 s on 16 vCPUs (Intel Xeon).", "Our DFT code, r²SCAN+rVV10 single point with band energies (11 atoms, 48 k-points, bands at 16 k-points): 21 s on 4 vCPUs (Intel Xeon).", "Our DFT code, r²SCAN+rVV10+SOC single point with band energies, 2 runs (11 atoms, 24 k-points): 21 s (bands at 11 k-points) and 22 s (with a search for the band edges over many further k-points) on 16 vCPUs (Intel Xeon).", "Together these used 25 vCPU-minutes."]}}